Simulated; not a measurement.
{"formula": "SiH4Te", "space_group": "Amm2", "property": "relaxed structure and formation energy", "method": {"name": "r²SCAN+rVV10", "program": "dft", "known_error": "On molecular and organic crystals with hydrogen in our tests, none with a Hubbard U, it put 14 formation energies 0.1 eV per atom below their measured enthalpies, and made volumes 5% too small, on average. Its competing phases and elements may have used any of our builds. Put on one zero, their energies agreed within 0.13 meV per atom in nine of ten, but about one magnetic run in fifty ended in another state."}, "notes": ["The values with spin–orbit coupling rest on a further run, with no atom moved. All the others leave it out.", "The hull is built from a list of measured and predicted phases of these elements, in the same method. Most of those were relaxed by a learned potential and then loosely by DFT, which in a few left the potential's cell as it was.", "The formation energy leaves out zero-point energy, which matters with so much hydrogen.", "A label such as H1 counts that element's sites, in the structure's order.", "Our list of phases has no other structure of this formula, so none was compared.", "The gap in r²SCAN+rVV10 is typically 20 to 30% too narrow, by our tests."], "structure": {"cell": {"a": 3.817, "b": 7.362, "c": 7.828}, "sites": [["Si", "2a", 0, 0, 0], ["H", "4d", 0, 0.1655, 0.1079], ["H", "4e", 0.5, 0.0508, 0.337], ["Te", "2b", 0.5, 0, 0.7922]], "relaxed_in": "r²SCAN+rVV10", "before_relaxation": {"source": "a calculated one from the Alexandria database", "space_group": "Cm", "cell": {"a": 8.481, "b": 7.009, "c": 3.808, "beta": 92.44}, "sites": [["Si", "2a", 0, 0, 0], ["H", "4b", 0.1009, 0.1746, 0.0102], ["H", "4b", 0.3714, 0.0538, 0.5842], ["Te", "2a", 0.8055, 0, 0.4817]]}}, "values": {"formation_energy_eV_per_atom": 0.001, "energy_above_hull_meV_per_atom": 31, "cohesive_energy_eV_per_atom": 2.78, "band_gap_eV": 2.66, "gap_is_direct": false, "least_direct_gap_eV": 2.71, "density_g_per_cm3": 2.41, "volume_Å3_per_atom": 18.33, "magnetic_order": "none", "formation_energy_with_spin_orbit_eV_per_atom": 0.004, "band_gap_with_spin_orbit_eV": 2.63, "least_direct_gap_with_spin_orbit_eV": 2.68, "dimensions_of_bonding": 1, "is_polar": true, "nearest_neighbours_Å": {"H–H": 0.75, "Si–H": 1.48, "Si–Te": 2.51}, "neighbours": {"Si": "2 H at 1.48 Å (111° apart) and 2 Te at 2.51 Å (Te–Si–Te 99°) [SiH₂Te₂ tetrahedron, angles 99 to 112°]", "H1": "1 Si at 1.48 Å", "H2": "1 H at 0.75 Å", "Te": "2 Si at 2.51 Å (99° apart)"}, "shortest_distances_of_other_pairs_Å": {"Si–Si": 3.82}, "lowest_mixture_of_other_formulas": [{"formula": "H2", "space_group": "I4/mmm", "share_of_atoms": 0.667, "formation_energy_eV_per_atom": -0.004, "structure_is_from": "the Materials Project"}, {"formula": "Si2Te3", "space_group": "P1", "share_of_atoms": 0.278, "formation_energy_eV_per_atom": -0.097, "structure_is_from": "our own calculations"}, {"formula": "Si", "share_of_atoms": 0.056}], "energy_above_that_mixture_meV_per_atom": 31}, "notes_on_the_results": {"notes": ["DFT reaches this structure both by itself and after a learned potential has taken the relaxation's first steps. No distortion of lower symmetry was looked for, except any that an order of spins or orbitals brings, so the crystal may be unstable against one.", "The crystal's relaxation began in space group Cm with 6 atoms in the primitive cell, and ended within 0.03 Å of the higher symmetry of space group Amm2.", "Through its 2 H and 2 Te, Si shares corners with 2 Si (Si–Te–Si 99°).", "The strongest bonds, judged by their lengths, form chains and separate H₂ groups, and the shortest contact between those is H–H at 2.75 Å.", "The formation energy is relative to diamond Si, H₂ molecules and trigonal Te.", "No moments survive from a start with parallel spins.", "The band gap is indirect, from the zone-boundary point k = (0, 0, 1) to the zone-boundary point k = (0.5, 0, 0). The least direct gap lies at the zone-boundary point k = (0, 0, 1). Here k is in the reciprocal axes of the conventional cell."]}, "run_times": {"relaxation_and_ground_state": ["The learned potential PET-MAD, first guess at the structure, which DFT may not use (6 atoms): 14 s on 4 vCPUs (AMD EPYC).", "r²SCAN+rVV10 single point, 3 runs (6 atoms): from 6 s (54 k-points) to 14 s (72 k-points, spin-polarised) on 4 vCPUs (Intel Xeon), summing to 33 s.", "r²SCAN+rVV10 relaxation, 4 runs (6 atoms): from 8 s (72 k-points, 2 steps) to 28 s (72 k-points, 10 steps) on 4 vCPUs (Intel Xeon), summing to 72 s.", "r²SCAN+rVV10 relaxation (6 atoms, 350 k-points, 5 steps): 11 s on 16 vCPUs (Intel Xeon).", "r²SCAN+rVV10 single point with band energies, 2 runs (6 atoms, 72 k-points): 7 s (bands at 10 k-points) and 17 s (bands at 152 k-points) on 4 vCPUs (Intel Xeon).", "r²SCAN+rVV10+SOC single point with band energies (6 atoms, 54 k-points, bands at 10 k-points): 23 s on 4 vCPUs (Intel Xeon).", "Together these used 14 vCPU-minutes."]}}